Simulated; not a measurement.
{"formula": "La3Pd3Te4", "space_group": "I-43d", "property": "optical response and colour of a metal", "method": {"name": "r²SCAN+rVV10", "program": "dft", "known_error": "In our tests on 21 metals, its reflectance near 633 nm missed the measured one by 4 percentage points in the median, but by 19 to 28 in copper, TiN and AuAl₂, and in an earlier test by 38 in VN."}, "notes": ["The spectrum is that of independent particles, without local fields or spin–orbit coupling. The free electrons' damping isn't calculated, but taken as 0.1 eV. The transitions between bands are smeared by 0.1 eV, and their lifetimes, which would smooth peaks and dips, are left out.", "A reflectance is a flat surface's at normal incidence, and the colour is that of its mirror reflection in daylight. They and ε are means over polarisations. The film is free-standing and has that mean ε, and the sunlight is AM1.5G. The sphere is far smaller than the wavelength, and a value for a range is a mean over photon energy. The dip is the lowest clear local minimum from 390 to 750 nm, and its place is only rough.", "r²SCAN+rVV10 misplaces the f levels of La, so the transitions from or to them are unreliable.", "The lowest plasmon is taken as the first energy at which ε₁ rises through zero with an ε₂ under 2, or under 5 if that zero is sharp. The strongest peak of energy loss can lie far higher. Over 8 eV ε₁ often grazes zero, so the plasmon can be many eV wide, and another zero could have counted. Its energy hasn't been tested against measurement."], "structure": {"cell": {"a": 10.037}, "sites": [["La", "12a", 0.375, 0, 0.25], ["Pd", "12b", 0.875, 0, 0.25], ["Te", "16c", 0.0817, 0.0817, 0.0817]], "relaxed_in": "r²SCAN+rVV10", "starting_structure": "a calculated one from the Alexandria database"}, "values": {"unscreened_plasma_energy_of_free_electrons_eV": 1.69, "lowest_plasmon_eV": 13.53, "interband_onset_eV": null, "reflectance_percent": {"450 nm": 38, "550 nm": 43, "633 nm": 46, "650 nm": 44}, "permittivity_at_633_nm": {"ε1": 21, "ε2": 13}, "dip_in_reflectance": {"wavelength_nm": 490, "reflectance_percent": 36}, "interband_ε2": {"0.5 eV": 10, "0.75 eV": 8.5, "1 eV": 6.0, "1.25 eV": 2.9, "1.5 eV": 2.5, "2 eV": 15, "3 eV": 12, "5 eV": 11}, "colour_CIELAB": {"L*": 71, "a*": 4, "b*": 6, "C*": 7}, "sunlight_absorbed_by_an_opaque_piece_percent": 63, "daylight_through_a_10_nm_film_percent": 30, "absorption_of_a_small_sphere_in_water_um2_per_um3": {"400 to 700 nm": 8.7, "700 to 1350 nm": 2.9}, "mean_interband_ε2_from_800_to_2500_nm": 5.6}, "ground_state": {"method": "r²SCAN+rVV10", "program": "dft", "energy_above_hull_meV_per_atom": 5, "magnetic_order": "none"}, "notes_on_the_results": {"notes": ["The mean ε₁ first rises through zero at 0.66 eV, but with an ε₂ of 9.3 that is too damped to count as a plasmon. The lowest zero that is sharp, or has little loss, is the plasmon at 13.53 eV.", "Up to 8 eV, the mean ε₂ of the transitions between bands has local peaks of 17 at 2.1 eV and 13 at 3.4 eV. It is already over 1 at 0.3 eV, the lowest energy that is looked at, so no onset is given. A clear window, in which it stays under 1 just above the plasmon, is looked for only where the plasmon lies under 5 eV.", "Between 0.5 and 5 eV, a small sphere of it in water absorbs with its most prominent peak at 0.64 eV, where its cross-section for each volume is 6.8 μm² per μm³ and ε is −0.95 + 9.4i. By 5 eV that cross-section has risen further, to 45. The sphere's plasmon needs ε₁ near −3.5 and a small ε₂."]}, "run_times": {"this_property": ["r²SCAN+rVV10 single point with independent-particle optics (20 atoms, 5×5×5 k-mesh, 396 bands, k·p interpolation between the k-points): 2.7 min on 4 vCPUs (AMD EPYC)."]}}